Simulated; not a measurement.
{"formula": "C10H8B2N4F4", "space_group": "C2/m", "property": "relaxed structure and formation energy", "method": {"name": "r²SCAN+rVV10", "program": "dft", "known_error": "On molecular and organic crystals with hydrogen in our tests, none with a Hubbard U, it put 14 formation energies 0.1 eV per atom below their measured enthalpies, and made volumes 5% too small, on average. Its competing phases and elements may have used any of our builds. Put on one zero, their energies agreed within 0.13 meV per atom in nine of ten, but about one magnetic run in fifty ended in another state."}, "notes": ["The hull is built from a list of measured and predicted phases of these elements, in the same method. Most of those were relaxed by a learned potential and then loosely by DFT, which in a few left the potential's cell as it was.", "The formation energy leaves out zero-point energy, which matters with so much hydrogen.", "The cohesive energy is relative to free atoms, and not to free molecules.", "An organic compound can lie far above the hull and still keep, since its bonds change only over high barriers.", "A label such as C1 counts that element's sites, in the structure's order.", "The formation energy is relative to graphite, H₂ molecules, α-rhombohedral B, N₂ molecules and F₂ molecules.", "Our list of phases has no other structure of this formula, so none was compared."], "caution": "Some of these results are doubtful; see the notes after them.", "values": {"formation_energy_eV_per_atom": -0.628, "energy_above_hull_meV_per_atom": 237, "cohesive_energy_eV_per_atom": 5.31, "band_gap_eV": 1.65, "gap_is_direct": true, "least_direct_gap_eV": 1.65, "density_g_per_cm3": 1.78, "volume_Å3_per_atom": 9.38, "magnetic_order": "none", "dimensions_of_bonding": 0, "is_polar": false, "nearest_neighbours_Å": {"C–H": 1.08, "C–N": 1.32, "B–F": 1.39}, "neighbours": {"C1 and C4": "1 H at 1.08 Å, 1 N at 1.32 to 1.35 Å and 1 C at 1.39 to 1.40 Å (N–C–C 110 to 125°)", "C2": "1 N at 1.38 Å and 2 C at 1.39 and 1.40 Å", "C3 and C5": "1 H at 1.08 Å and 2 C at 1.39 to 1.40 Å (C–C–C 106 to 107°)", "H1, H2, H3 and H4": "1 C at 1.08 Å", "B": "2 F at 1.39 Å and 2 N at 1.52 and 1.60 Å", "N1": "1 C at 1.32 Å, 1 N at 1.38 Å (C–N–N 118°) and 1 B at 1.60 Å", "N2": "2 C at 1.35 and 1.38 Å and 1 B at 1.52 Å", "F": "1 B at 1.39 Å"}, "lowest_mixture_of_other_formulas": [{"formula": "C", "share_of_atoms": 0.357}, {"formula": "NH4F", "space_group": "P-43m", "share_of_atoms": 0.286, "formation_energy_eV_per_atom": -0.962, "structure_is_from": "our own calculations"}, {"formula": "BNH3F3", "space_group": "Pbca", "share_of_atoms": 0.254, "formation_energy_eV_per_atom": -1.88, "structure_is_from": "the Materials Project"}, {"formula": "BN", "space_group": "P6_3/mmc", "share_of_atoms": 0.079, "formation_energy_eV_per_atom": -1.409, "structure_is_from": "the Materials Project"}, {"formula": "N2", "space_group": "P4_2/mnm", "share_of_atoms": 0.024, "formation_energy_eV_per_atom": -0.047, "structure_is_from": "the Materials Project"}], "energy_above_that_mixture_meV_per_atom": 237}, "measured": ["Measured at 100 K: a = 12.196 Å, b = 6.667 Å, c = 7.014 Å and β = 105.85° (Tamgho et al., Journal of the American Chemical Society, 2014; COD 4121654). The relaxed volume is 4.2% smaller. In the measured cell, the relaxed fractional coordinates put every atom but H within 0.07 Å of its measured place, and every H within 0.19 Å. A measured place of H is often rough, above all where it was found with X-rays, which hardly see H and put it too near the atom that it is bonded to.", "Measured: volume 9.80 Å³/atom (100 K, diffraction).", "Measured: volume 10.12 Å³/atom (293 K, diffraction)."], "structure": {"cell": {"a": 12.081, "b": 6.543, "c": 6.919, "beta": 106.14}, "sites": [["C", "4i", 0.094, 0, 0.3464], ["C", "4i", 0.2034, 0, 0.4797], ["C", "4i", 0.3116, 0, 0.442], ["C", "4i", 0.3333, 0, 0.7752], ["C", "4i", 0.3933, 0, 0.6292], ["H", "4i", 0.0842, 0, 0.186], ["H", "4i", 0.3246, 0, 0.2938], ["H", "4i", 0.3661, 0, 0.9367], ["H", "4i", 0.4858, 0, 0.6611], ["B", "4i", 0.1201, 0, 0.7804], ["N", "4i", 0.0031, 0, 0.6012], ["N", "4i", 0.2192, 0, 0.6853], ["F", "8j", 0.1195, 0.1729, 0.8965]], "relaxed_in": "r²SCAN+rVV10", "before_relaxation": {"source": "a measured one from the Crystallography Open Database", "space_group": "C2/m", "cell": {"a": 12.196, "b": 6.667, "c": 7.014, "beta": 105.85}, "sites": [["C", "4i", 0.0942, 0, 0.3512], ["C", "4i", 0.2032, 0, 0.4839], ["C", "4i", 0.3099, 0, 0.447], ["C", "4i", 0.331, 0, 0.7747], ["C", "4i", 0.39, 0, 0.6311], ["H", "4i", 0.0898, 0, 0.2139], ["H", "4i", 0.3248, 0, 0.321], ["H", "4i", 0.365, 0, 0.9138], ["H", "4i", 0.4705, 0, 0.6544], ["B", "4i", 0.1167, 0, 0.7775], ["N", "4i", 0.0022, 0, 0.6014], ["N", "4i", 0.217, 0, 0.6856], ["F", "8j", 0.1154, 0.1689, 0.8905]]}}, "notes_on_the_results": {"notes": ["DFT reaches this structure both by itself and after a learned potential has taken the relaxation's first steps. No distortion of lower symmetry was looked for, except any that an order of spins or orbitals brings, so the crystal may be unstable against one.", "The strongest bonds, judged by their lengths, form separate C₁₀H₈B₂N₄F₄ groups, and the shortest contact between those is H–H at 2.22 Å. Between atoms other than H it is C–F at 3.06 Å.", "The NH₄F in the mixture lies 11 meV per atom below a measured form, which is in space group P6_3mc (COD 2107259).", "No moments survive from a start with parallel spins.", "The band gap is direct, at the zone-boundary point k = (1, 0, −0.5). Here k is in the reciprocal axes of the conventional cell.", "In our tests on crystals of molecules, so narrow a gap in r²SCAN+rVV10 was typically 25 to 40% narrower than HSE06's, which may itself be too narrow."]}, "run_times": {"relaxation_and_ground_state": ["The learned potential PET-MAD, first guess at the structure, which DFT may not use (28 atoms): 16 s on 4 vCPUs (Intel Xeon).", "r²SCAN+rVV10 single point, 2 runs (28 atoms, 48 k-points, spin-polarised): 7 to 10 s each on 16 vCPUs (AMD EPYC).", "r²SCAN+rVV10 relaxation, 4 runs (28 atoms): from 9 s (3×3×3 k-mesh, 5 steps) to 15 s (48 k-points, 12 steps) on 16 vCPUs (AMD EPYC), summing to 48 s.", "r²SCAN+rVV10 single point with band energies, 3 runs (28 atoms, 48 k-points): from 5 s (bands at 32 k-points) to 11 s (bands at 107 k-points) on 16 vCPUs (AMD EPYC), summing to 23 s.", "Together these used 25 vCPU-minutes."]}}